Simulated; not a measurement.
{"material": "amorphous SiO₂/largely crystalline HfO₂ with an oxide layer of 50% Rb and 50% Tb", "family": "dipole layers between amorphous silica and largely crystalline hafnia", "design": {"dopant": "Rb", "codopant": "Tb", "share": 50}, "added_cations_1e14_per_cm2": {"Rb": 3.63, "Tb": 3.63}, "method": "Learned potentials made this structure. NEP89 quenched the two films, and PET-MAD relaxed them, and then, with every mass set to 25 u, melted the middle of the stack at 5000 K, held it at 3200 K for 4.5 ps, cooled it to 1400 K in 9 ps and then to 100 K, and relaxed it. r²SCAN in our DFT code at 500 eV (PAW, Γ point, dipole correction) then relaxed it for up to 12 steps, towards 0.12 eV/Å. Atoms tagged 0 stayed where the potentials put them, and those tagged 2 moved as one body. The undoped stacks' and crystalline oxides' values were calculated beforehand in our DFT code, with the same PAW files. A threshold shift is the vacuum step of a blank, which is the same stack with a layer of HfO₂, less this stack's. The learned potential is poor for open 4f shells, so it melted Y in place of Tb, and only the DFT relaxation tells the two apart. There Tb is trivalent, with its 4f electrons held in the core, so their levels are left out of the gap.", "check_against_measurements": "This method missed its check: for six elements, differences between mean shifts were 0.32 V off, where 0.25 was allowed and predicting no change gives 0.44. That supports a large change's direction, and not its size. The other quantities are unchecked. No measured shift was compared for Rb. No measured shift was compared for Tb.", "limits": "There is no silicon channel, gate metal or fixed charge, and the layer was put at the interface by hand. The potentials have no explicit long-range electrostatics. PET-MAD's energies favour large dipoles more than r²SCAN's do, so it probably exaggerates differences between layers. The slab's free faces can set its gap. The melt's height is fixed by an assumed volume for each oxide, which the added thickness mostly repeats.", "note": "This is one small glass. Its step scatters from glass to glass by 0.6 to 1.2 V, depending on the layer, so only the mean of many is a prediction. A state's shares are as our DFT code divides it among the atoms, and another division would give other shares.", "caution": "Some of these results are doubtful; see the notes after them.", "zero_of_the_shifts": "The blank only adds HfO₂ to HfO₂, which should shift nothing, yet its vacuum step lies 0.26 ± 0.05 V from that of the stack with no layer, for an unknown cause. So the zero of these shifts is unsure by about that much, and those from the blank were mostly more negative than the measured ones.", "threshold_shift_of_all_cells_V": {"mean": -1.155, "standard_error": 0.095, "cells": 125, "mean_from_the_stack_with_no_layer": -0.887}, "r2SCAN": {"vacuum_step_hafnia_less_silica_eV": -0.602, "slab_gap_eV": 4.303, "highest_filled_state_shares": {"Si": 0.0, "O": 0.94, "Hf": 0.04, "Tb": 0.01, "Rb": 0.0}, "lowest_empty_state_shares": {"Si": 0.12, "O": 0.62, "Hf": 0.07, "Tb": 0.1, "Rb": 0.09}, "threshold_shift_V": -1.176, "largest_force_left_eV_per_angstrom": 0.25, "dopants": {"Rb": {"effective_coordination_number": 6.67, "oxygen_bond_angstrom": 3.004, "share_of_its_oxygens_on_Si": 0.5, "share_of_its_oxygens_on_Hf": 0.5}, "Tb": {"effective_coordination_number": 4.38, "oxygen_bond_angstrom": 2.227, "share_of_its_oxygens_on_Si": 0.44, "share_of_its_oxygens_on_Hf": 0.5}}, "Si_O_Si_bridges": 44, "oxygens_on_one_Si": 8, "O_O_bonds": 0}, "structure_from_the_learned_potentials": {"cell_angstrom": [10.5, 10.5, 29.0], "elements": "Si O O Si O O O O O O O O O O Si O O O O Si O Si O Si O O O Si O O Si O Si Si O O O O O Si O O Si Si Si Si Si O O O O O O Si Si O O O Si Si Si Si O O O O O O Si Si O O O O O Hf O O Hf Hf O O O Hf Hf O Hf O Hf O O Hf O O O O O O O O O O Hf Hf O Hf O Hf Hf Hf O O Hf O O O O O O O O Hf O O O O O O Hf O O Hf O Hf Hf O Hf O Hf Hf Hf O O O O Tb Tb Rb Rb O Tb O O Rb O Rb O Tb O O", "tags": "0110000011001011011111110101001001100110111010111110011011000011000001101222211212122212221112222212212111211111211122111211212112221111222121221111111111111111", "positions_angstrom": [[5.218, 5.362, 7.783], [3.041, 3.955, 9.795], [8.442, 3.822, 9.141], [4.324, 3.213, 5.894], [1.137, 1.319, 5.71], [6.629, 0.207, 5.912], [0.399, 10.289, 7.864], [4.559, 6.758, 7.224], [2.557, 0.689, 12.389], [9.241, 0.772, 13.022], [2.836, 3.386, 5.252], [2.194, 7.564, 6.44], [0.852, 8.426, 9.832], [7.838, 1.337, 8.029], [1.876, 3.029, 9.179], [10.108, 6.072, 9.7], [4.456, 1.588, 6.023], [8.825, 8.914, 9.459], [6.315, 6.477, 13.624], [8.17, 0.888, 11.864], [5.024, 5.551, 9.372], [4.661, 9.631, 9.173], [4.146, 10.386, 10.497], [5.952, 2.937, 11.402], [0.028, 6.51, 5.291], [6.006, 8.773, 9.595], [10.154, 7.907, 7.445], [0.973, 6.832, 10.157], [5.563, 3.87, 5.018], [4.366, 4.037, 7.316], [1.28, 3.974, 14.415], [4.326, 9.26, 6.071], [7.028, 4.199, 5.72], [9.77, 4.707, 8.872], [7.475, 9.904, 11.514], [3.38, 8.829, 8.436], [7.637, 2.713, 5.928], [2.316, 6.329, 9.383], [4.464, 2.314, 11.557], [1.472, 2.885, 5.988], [3.671, 5.934, 11.562], [7.305, 7.239, 11.214], [7.003, 5.903, 12.263], [0.607, 7.782, 6.121], [2.432, 6.088, 12.63], [0.201, 0.11, 6.242], [7.457, 8.674, 10.377], [2.315, 7.306, 18.817], [2.806, 7.143, 13.736], [7.035, 2.069, 12.374], [7.076, 8.188, 16.661], [1.792, 2.91, 7.58], [9.182, 0.542, 5.931], [3.539, 5.452, 10.036], [7.887, 2.308, 9.325], [9.522, 5.233, 7.341], [6.383, 2.562, 9.88], [2.243, 1.649, 9.947], [10.381, 8.952, 8.677], [7.81, 1.194, 6.428], [5.103, 0.162, 6.464], [3.623, 8.076, 7.01], [0.425, 3.698, 9.437], [8.73, 1.498, 10.456], [5.194, 0.178, 8.072], [0.514, 9.245, 5.407], [6.644, 5.122, 7.015], [0.252, 3.848, 5.515], [9.777, 5.136, 5.754], [3.331, 1.188, 11.108], [1.158, 6.686, 11.75], [8.309, 4.967, 5.032], [0.218, 9.737, 20.3], [5.448, 8.438, 22.158], [5.449, 5.719, 21.973], [1.951, 6.973, 23.555], [1.95, 5.72, 21.973], [0.173, 6.972, 20.157], [8.917, 5.827, 19.865], [5.446, 1.718, 23.546], [7.212, 10.058, 20.28], [3.696, 0.425, 23.911], [5.485, 9.908, 18.338], [7.197, 9.556, 22.443], [0.198, 4.311, 22.461], [1.945, 3.193, 22.164], [10.106, 5.773, 16.791], [7.194, 2.865, 23.981], [8.944, 1.718, 23.549], [8.947, 3.196, 22.168], [6.12, 5.0, 17.78], [1.938, 0.701, 19.733], [7.278, 7.057, 20.03], [7.196, 8.12, 23.977], [1.941, 0.47, 21.96], [8.951, 5.724, 21.979], [8.944, 0.471, 21.96], [1.949, 8.44, 22.157], [3.655, 9.752, 20.268], [0.195, 2.865, 23.982], [5.446, 0.467, 21.959], [2.107, 2.704, 14.92], [3.697, 4.308, 22.453], [3.729, 8.72, 18.311], [1.482, 1.936, 18.144], [5.635, 5.671, 19.736], [3.699, 8.121, 23.976], [1.836, 5.698, 19.815], [7.332, 3.303, 17.81], [0.079, 3.073, 18.804], [9.09, 6.989, 18.213], [1.852, 9.743, 18.233], [5.448, 6.972, 23.556], [9.062, 4.459, 18.155], [3.738, 4.932, 20.152], [8.998, 9.533, 18.426], [7.194, 0.423, 23.916], [3.701, 5.676, 23.928], [10.37, 3.23, 13.973], [0.141, 4.439, 20.38], [6.133, 2.141, 18.807], [3.698, 9.556, 22.439], [7.268, 4.483, 20.273], [8.877, 1.91, 18.428], [7.198, 5.677, 23.933], [0.843, 9.834, 14.71], [8.948, 8.443, 22.165], [0.177, 1.744, 20.311], [9.076, 0.46, 19.863], [5.448, 3.192, 22.162], [0.206, 5.677, 23.936], [1.944, 1.718, 23.548], [1.111, 4.842, 18.087], [5.255, 0.729, 19.863], [7.076, 8.546, 18.606], [7.334, 2.882, 15.912], [0.199, 9.558, 22.441], [0.193, 0.423, 23.917], [8.95, 6.975, 23.562], [0.281, 8.354, 18.677], [7.197, 4.31, 22.458], [5.174, 7.364, 18.787], [3.695, 2.866, 23.977], [0.202, 8.121, 23.975], [0.431, 7.609, 16.73], [1.997, 8.242, 15.406], [8.336, 3.712, 14.1], [3.639, 3.127, 17.179], [8.624, 0.102, 15.929], [8.505, 5.507, 15.574], [6.516, 6.382, 15.888], [3.846, 8.494, 16.378], [3.596, 1.788, 19.828], [4.859, 8.962, 13.055], [8.425, 5.258, 12.595], [9.533, 7.892, 13.27], [0.936, 5.246, 15.352], [0.96, 1.14, 13.729], [2.02, 4.605, 13.089], [6.119, 4.52, 11.767]]}, "structure_after_r2SCAN": {"cell_angstrom": [10.5, 10.5, 29.0], "elements": "Si O O Si O O O O O O O O O O Si O O O O Si O Si O Si O O O Si O O Si O Si Si O O O O O Si O O Si Si Si Si Si O O O O O O Si Si O O O Si Si Si Si O O O O O O Si Si O O O O O Hf O O Hf Hf O O O Hf Hf O Hf O Hf O O Hf O O O O O O O O O O Hf Hf O Hf O Hf Hf Hf O O Hf O O O O O O O O Hf O O O O O O Hf O O Hf O Hf Hf O Hf O Hf Hf Hf O O O O Tb Tb Rb Rb O Tb O O Rb O Rb O Tb O O", "tags": "0110000011001011011111110101001001100110111010111110011011000011000001101222211212122212221112222212212111211111211122111211212112221111222121221111111111111111", "positions_angstrom": [[5.218, 5.362, 7.783], [3.025, 3.995, 9.83], [8.42, 3.808, 9.131], [4.324, 3.213, 5.894], [1.137, 1.319, 5.71], [6.629, 0.207, 5.912], [0.399, 10.289, 7.864], [4.559, 6.758, 7.224], [2.546, 0.456, 12.266], [9.062, 0.818, 13.046], [2.836, 3.386, 5.252], [2.194, 7.564, 6.44], [0.833, 8.407, 9.842], [7.838, 1.337, 8.029], [1.881, 3.052, 9.185], [10.063, 6.072, 9.678], [4.456, 1.588, 6.023], [8.823, 8.898, 9.45], [6.337, 6.365, 13.592], [8.039, 0.85, 11.84], [5.008, 5.567, 9.361], [4.693, 9.598, 9.149], [4.214, 10.374, 10.457], [5.849, 2.91, 11.352], [0.028, 6.51, 5.291], [6.022, 8.712, 9.538], [10.154, 7.907, 7.445], [0.937, 6.802, 10.144], [5.563, 3.87, 5.018], [4.366, 4.037, 7.316], [1.427, 3.718, 14.049], [4.326, 9.26, 6.071], [7.028, 4.199, 5.72], [9.748, 4.694, 8.873], [7.417, 9.855, 11.485], [3.38, 8.829, 8.436], [7.637, 2.713, 5.928], [2.271, 6.326, 9.334], [4.372, 2.281, 11.529], [1.472, 2.885, 5.988], [3.68, 6.148, 11.496], [7.285, 7.176, 11.191], [6.977, 5.8, 12.216], [0.607, 7.782, 6.121], [2.456, 6.129, 12.606], [0.201, 0.11, 6.242], [7.456, 8.609, 10.363], [2.72, 6.868, 18.664], [2.635, 7.215, 13.728], [6.902, 2.015, 12.312], [7.532, 7.826, 16.465], [1.792, 2.91, 7.58], [9.182, 0.542, 5.931], [3.519, 5.507, 10.024], [7.839, 2.308, 9.323], [9.522, 5.233, 7.341], [6.317, 2.561, 9.829], [2.243, 1.652, 9.922], [10.381, 8.952, 8.677], [7.81, 1.194, 6.428], [5.103, 0.162, 6.464], [3.623, 8.076, 7.01], [0.416, 3.7, 9.432], [8.65, 1.482, 10.464], [5.194, 0.178, 8.072], [0.514, 9.245, 5.407], [6.644, 5.122, 7.015], [0.252, 3.848, 5.515], [9.777, 5.136, 5.754], [3.315, 1.11, 11.059], [1.116, 6.539, 11.721], [8.309, 4.967, 5.032], [0.657, 9.28, 20.044], [5.844, 7.946, 21.919], [5.845, 5.227, 21.735], [2.347, 6.482, 23.317], [2.346, 5.228, 21.735], [0.552, 6.484, 19.935], [9.281, 5.361, 19.679], [5.842, 1.226, 23.308], [7.636, 9.57, 20.044], [4.092, -0.067, 23.673], [5.906, 9.384, 18.124], [7.593, 9.064, 22.205], [0.594, 3.819, 22.223], [2.341, 2.701, 21.926], [10.236, 5.416, 16.568], [7.59, 2.373, 23.742], [9.341, 1.226, 23.311], [9.343, 2.704, 21.93], [6.376, 4.452, 17.584], [2.347, 0.222, 19.45], [7.606, 6.57, 19.862], [7.593, 7.628, 23.739], [2.337, -0.022, 21.722], [9.348, 5.232, 21.741], [9.34, -0.021, 21.722], [2.346, 7.948, 21.919], [4.037, 9.252, 19.995], [0.591, 2.373, 23.744], [5.842, -0.025, 21.721], [2.14, 2.404, 14.607], [4.093, 3.816, 22.215], [4.194, 8.186, 18.071], [1.864, 1.449, 17.87], [6.006, 5.179, 19.504], [4.095, 7.63, 23.738], [2.211, 5.214, 19.566], [7.685, 2.871, 17.622], [0.481, 2.63, 18.534], [9.386, 6.641, 18.099], [2.284, 9.243, 17.84], [5.844, 6.48, 23.318], [9.41, 4.06, 17.947], [4.115, 4.465, 19.914], [9.438, 9.143, 18.194], [7.59, -0.068, 23.678], [4.097, 5.185, 23.69], [10.59, 3.125, 13.289], [0.514, 3.956, 20.142], [6.555, 1.59, 18.552], [4.094, 9.064, 22.201], [7.64, 3.988, 20.021], [9.262, 1.511, 18.243], [7.595, 5.185, 23.695], [0.718, 9.749, 14.707], [9.345, 7.951, 21.927], [0.617, 1.288, 20.053], [9.493, 0.037, 19.63], [5.844, 2.7, 21.924], [0.602, 5.185, 23.698], [2.34, 1.226, 23.31], [1.467, 4.416, 17.845], [5.658, 0.216, 19.624], [7.586, 8.072, 18.424], [7.742, 2.465, 15.74], [0.595, 9.066, 22.203], [0.589, -0.069, 23.678], [9.347, 6.483, 23.323], [0.676, 7.886, 18.488], [7.593, 3.818, 22.22], [5.646, 6.796, 18.337], [4.091, 2.374, 23.739], [0.598, 7.629, 23.737], [0.741, 7.197, 16.516], [2.177, 8.424, 15.503], [8.541, 3.467, 13.903], [3.93, 2.719, 16.823], [8.623, -0.216, 15.747], [8.571, 5.232, 15.455], [6.426, 6.199, 15.873], [4.306, 7.894, 16.134], [4.001, 1.288, 19.552], [4.877, 8.735, 12.897], [8.38, 5.086, 12.452], [9.574, 7.476, 13.562], [0.877, 4.784, 15.115], [0.864, 0.925, 13.488], [2.37, 4.578, 13.02], [6.002, 4.488, 11.701]]}, "notes_on_the_results": {"known_limit": "Where our DFT code holds a lanthanide's 4f shell in the core, it uses pslibrary's PAW files with an added f projector. That projector was set by agreement with VASP, so a repeat in VASP isn't wholly independent. "}, "run_times": ["melt and quench of 2 cells with the learned potential PET-MAD, 64 runs (160 atoms): 2,003 to 4,885 s each on 4 vCPUs (AMD EPYC, Intel Xeon).", "r²SCAN relaxation in our DFT code, 125 runs (160 atoms): 117 to 984 s each on 16 vCPUs (AMD EPYC, Intel Xeon).", "HSE06 single point in our DFT code, 4 runs (160 atoms): 508 to 634 s each on 16 vCPUs (AMD EPYC)."]}